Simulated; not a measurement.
{"formula": "Ti5MnAl2", "space_group": "I4/mmm", "property": "orbital make-up of the electronic states", "method": {"name": "r²SCAN, with Löwdin's projections of the states", "program": "our DFT code", "known_error": "In our tests on 61 crystals, our DFT code and VASP agreed within 0.05 eV on a centre and 1 point on a share nine times in ten, but another choice of orbitals often changes a share by 10 to 60% of itself, and typically moves a centre by 0.1 eV, or by 0.3 for an early metal's d and 0.7 for a metal's p."}, "notes": ["Our DFT code projects the states on free atoms' orbitals, made orthogonal by Löwdin's method, and our own script averages over energy, so counts and shares are approximate.", "A shell's centre is the mean energy of the middle 80% of its filled states, over all its element's atoms, and its marks are the means around their 10% and 90% points. Its count includes its share of the bonds, so a formally empty shell has one too.", "Energies are from the Fermi level, and states are counted down to −12 eV, or −17 for Ti 3d and Al 3p. A shell may have gaps between its marks, so its centre is a mean and needn't be a level. Weight in a distant band can pull a mark far out, and the centre too.", "Densities of states are of both spins, and are converged to about 5%, except beside narrow peaks and in dips. Those at the Fermi level are averaged over about 0.1 eV, so beside a steep edge they take in its tail.", "The rest of the states lies in shells that aren't named, such as most elements' outer s, or in no orbital, as between the atoms. Most metals' empty p shells aren't projected on, so their neighbours' counts and shares take in part of that weight.", "The remaining notes are on the crystal's structure and ground state.", "r²SCAN can give a metal moments that are too large, or that the real one lacks, and can choose the wrong order."], "values": {"filled_shells": {"Ti 3d": {"electrons_per_atom": 3.0, "centre_eV": -1.56, "lower_mark_eV": -3.4, "upper_mark_eV": -0.4}, "Mn 3d": {"electrons_per_atom": 5.8, "centre_eV": -1.87, "lower_mark_eV": -2.8, "upper_mark_eV": -0.6}, "Al 3p": {"electrons_per_atom": 2.6, "centre_eV": -2.74, "lower_mark_eV": -5.8, "upper_mark_eV": -0.8}}, "states_at_the_fermi_level_per_eV_per_atom": 0.48, "mean_states_per_eV_per_atom_in_ranges_from_the_fermi_level": {"−1.5 to 0 eV": 1.0, "−0.3 to 0 eV": 0.6, "0 to 0.3 eV": 0.79, "0 to 1.5 eV": 1.11}, "shares_at_the_fermi_level_percent": {"Ti 3d": 74, "Mn 3d": 14, "Al 3p": 6, "the rest": 6}, "states_at_the_fermi_level_per_eV_per_atom_of_its_element": {"Ti 3d": 0.57, "Mn 3d": 0.55, "Al 3p": 0.11}}, "structure": {"cell": {"a": 4.521, "c": 12.359}, "sites": [["Ti", "2a", 0, 0, 0], ["Ti", "8g", 0, 0.5, 0.1184], ["Mn", "2b", 0, 0, 0.5], ["Al", "4e", 0, 0, 0.2492]], "relaxed_in": "r²SCAN", "starting_structure": "a calculated one from the Alexandria database"}, "ground_state": {"method": "r²SCAN", "program": "our DFT code", "energy_above_hull_meV_per_atom": 106, "magnetic_order": "ferrimagnetic"}, "notes_on_the_results": {"notes": ["Within 1.5 eV of the Fermi level the density of states, per eV and atom and averaged over about 0.1 eV, is highest (1.43) at +0.95 eV. Within 1.5 eV of the Fermi level it is lowest (0.48) at the Fermi level."]}, "run_times": {"this_property": ["Our DFT code, r²SCAN single point with density of states (8 atoms, 9×9×9 k-mesh, 16×16×16 k-mesh for the density of states, spin-polarised): 51 s on 16 vCPUs (Intel Xeon)."]}}